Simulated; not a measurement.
{"formula": "PdF4", "space_group": "Fdd2", "property": "piezoelectric response", "method": {"name": "r²SCAN, from the Berry phases and stresses of strained cells, the Born charges and the vibrations at Γ, at 0 K", "program": "dft", "known_error": "In our tests of r²SCAN on three crystals like wurtzite, d₃₃ was 2 to 20% from the measured one, and a soft crystal's coefficients, or those whose electrons' and atoms' parts largely cancel, can be much further off."}, "notes": ["The coefficients are the independent ones of one domain, in Voigt's notation, with x along a and y in the plane of a and b. e is for a held strain, and d for a free crystal.", "The remaining notes are on the crystal's structure and ground state.", "In our tests on compounds of Rh, Ir, Pd, Pt or Au with oxygen or a halogen, the gap in r²SCAN was typically 30 to 50% narrower than HSE06's, which may itself be too wide."], "caution": "Some of these results are doubtful; see the notes after them.", "structure": {"cell": {"a": 9.16, "b": 9.426, "c": 5.794}, "sites": [["Pd", "8a", 0, 0, 0], ["F", "16b", 0.1132, 0.0895, 0.7807], ["F", "16b", 0.1144, 0.0915, 0.2589]], "relaxed_in": "r²SCAN", "starting_structure": "a measured one from the Crystallography Open Database"}, "values": {"largest_longitudinal_e_C_per_m2": 0.3, "largest_longitudinal_d_pC_per_N": 7.5, "largest_shear_d_pC_per_N": 6.1, "size_of_hydrostatic_d_pC_per_N": 8.8, "largest_longitudinal_g_mV_m_per_N": 217, "largest_thickness_coupling_k2_percent": 6.8, "largest_shear_thickness_coupling_k2_percent": 1.4, "largest_clamped_film_e31f_C_per_m2": 0.1, "largest_harvesting_figure_GPa": 0.3, "e_C_per_m2": {"e15": -0.12, "e24": -0.12, "e31": -0.28, "e32": -0.28, "e33": -0.29}, "d_pC_per_N": {"d15": -6.1, "d24": -5.1, "d31": -2.0, "d32": 0.7, "d33": -7.5}, "elastic_constants_GPa": {"C11": 74.4, "C12": 51.1, "C13": 22.0, "C22": 96.0, "C23": 32.4, "C33": 35.4, "C44": 23.6, "C55": 19.0, "C66": 41.5}}, "ground_state": {"method": "r²SCAN", "program": "dft", "energy_above_hull_meV_per_atom": 0, "magnetic_order": "none"}, "notes_on_the_results": {"notes": ["The longitudinal e is largest in size along (x, y, z) = (0.00, 0.50, 0.86), at −0.30 C/m². Of that, −0.14 comes from the electrons with the atoms held, and −0.16 from the atoms' shifts, to which the vibration at 669 cm⁻¹ (81% F and 19% Pd, by kinetic energy) gives −0.25.", "A plate's most nearly longitudinal thickness vibration has a coupling k² of up to 6.8%, with the plate's normal along c. Along it, the static permittivity with the cell held is 3.6, and the stiffness against stretching is 35 GPa. A shear thickness vibration's k² is up to 1.4%, with the normal along (x, y, z) = (0.23, 0.34, 0.91). Its motion is along (x, y, z) = (−0.17, −0.67, 0.72), with an e of 0.09 C/m² in size and a stiffness at zero field of 15.5 GPa. The static permittivity along that normal is 4.0.", "In a film that its substrate holds in the plane, the transverse coefficient e₃₁,f, which is the charge on its faces for a stretch in the plane, is up to 0.10 C/m² in size, with the film's normal along (x, y, z) = (0.00, 0.41, 0.91). With that normal, e₃₁,f is −0.10 C/m² for a stretch along (x, y, z) = (1.00, 0.00, 0.00), against −0.05 for one across that. Of the −0.10, −0.03 comes from the electrons with the atoms held, and −0.07 from the atoms' shifts, to which the vibration at 669 cm⁻¹ (81% F and 19% Pd, by kinetic energy) gives −0.09. The harvesting figure e₃₁,f²/ε is up to 0.3 GPa, with the normal along (x, y, z) = (0.00, 0.30, 0.96), where the film's relative permittivity is 4.0.", "In size, the largest longitudinal d is 7.5 pC/N, along c. The largest voltage coefficient g of a plate with electrodes on its faces, which is d over the free crystal's permittivity, both along its normal, is 217 mV m/N, along c. The largest shear coefficient of any cut is 6.1 pC/N in size, with the field along a, and the shear in a plane that contains the field. The hydrostatic coefficient, which is the polarisation that an equal pressure on all sides gives, is 8.8 pC/N in size. For a field along the polar axis, in whichever sense gives the larger result, the least of the three principal strain coefficients is −0.7 pC/N. That is no further from zero than its error of 0.8 pC/N, so its sign isn't settled."]}, "run_times": {"this_property": ["r²SCAN DFPT Γ-point phonons, permittivity and Born charges with their ground state (10 atoms, 6×6×6 k-mesh, 6×6×6 k-mesh for the density and further k-points of its own for the field's response): 29 s on 16 vCPUs (AMD EPYC).", "r²SCAN single point with Berry-phase polarisation, 7 runs (10 atoms, 6×6×6 k-mesh): 27 to 38 s each on 4 vCPUs (AMD EPYC), summing to 4.0 min.", "Together these used 24 vCPU-minutes."]}}